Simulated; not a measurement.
{"formula": "Ba5Ho8Zn4O21", "space_group": "I4/m", "property": "lattice thermal conductivity", "of": {"temperature_K": 600}, "method": {"name": "the phonons' Boltzmann equation with three-phonon, four-phonon and isotope scattering, and wave-like tunnelling between branches, on forces from r²SCAN", "program": "Our DFT code, phono3py 4.13 and FourPhonon 1.3, with our own scripts for the force constants", "known_error": "Our test against measurement left out runs that failed such a check."}, "notes": ["An element's sites are numbered in the order in which the structure lists them.", "Wavevectors q are in the reciprocal axes of the conventional cell.", "Our tests of these vibrations against measurement had no crystal with a partly filled 4f shell in the core.", "The remaining notes are on the crystal's structure and ground state.", "Ho is calculated as trivalent, with its 4f electrons held in the core, so their moment and levels are left out. Its PAW file is pslibrary's, regenerated with an added f projector that was set by agreement with VASP.", "The gap in r²SCAN is usually too narrow, but the 4f levels that are left out, above all Pr's and Tb's, can really lie inside a wide gap, and make the real one narrower still."], "caution": "Some of these results are doubtful; see the notes after them.", "structure": {"cell": {"a": 13.69, "c": 5.68}, "sites": [["Ba", "2a", 0, 0, 0], ["Ba", "8h", 0.1395, 0.4645, 0], ["Ho", "8h", 0.1679, 0.7526, 0], ["Ho", "8h", 0.3574, 0.5881, 0], ["Zn", "8h", 0.0405, 0.2503, 0], ["O", "2b", 0, 0, 0.5], ["O", "8h", 0.0378, 0.629, 0], ["O", "16i", 0.0479, 0.8223, 0.2497], ["O", "16i", 0.1478, 0.2579, 0.2474]], "relaxed_in": "r²SCAN", "starting_structure": "a measured one from the Crystallography Open Database"}, "values": {"conductivity_W_per_m_K": null}, "ground_state": {"method": "r²SCAN", "program": "our DFT code", "energy_above_hull_meV_per_atom": 0, "magnetic_order_without_4f_moments": "none"}, "notes_on_the_results": {"notes": ["The conductivity isn't settled, since the mesh of phonons is too coarse for it.", "The solution itself came to 2.13 W/(m K), as a mean over directions. That and the figures below may be far off, and count as no values. The force constants were fitted to the forces in 38 randomly displaced supercells, with Born charges found by perturbation theory in our DFT code with r²SCAN.", "By direction, the solution came to 1.99 W/(m K) in the plane of a and b, and 2.41 along c.", "The heat capacity is 2.83 MJ/(m³ K). In displacements as large as classical thermal motion's, the cubic forces are 21% of the harmonic ones. The strongest bonds set that figure, which says little of a loosely held atom. Over all the modes, most of which carry little heat, the phonons' widths are on average 6.4% of their frequencies. Four-phonon collisions make 11% of the scattering of those that carry the heat.", "Half of the heat is carried by phonons below 47 cm⁻¹, and nine tenths below 162, in a spectrum that reaches 613. Half is carried by free paths of over 23 nm, in modes that hold 0.42% of the heat capacity. Half is carried by phonons that are faster than 2.7 km/s, and half by those that live longer than 6.6 ps. These medians follow whichever modes still carry the heat, so more scattering can raise them.", "By frequency, in steps of 50 cm⁻¹ from zero, the shares of the heat are 55, 30, 5, 2, 2, 1 and 2%, with 3% above 350. By branch, counted from the lowest at each wavevector, the first 6 carry 20, 27, 25, 4, 2 and 1%, and the other 108 together 20%.", "These are the 8 modes with the largest shares of the heat on this mesh of 126 wavevectors, each with its number of equivalent wavevectors, its frequency, speed and lifetime, and their joint share: branch 3 at q = (1/3, 0, 0), ×4, 43 cm⁻¹, 5.1 km/s, 15 ps, 12.3%; branch 2 at q = (1/3, 0, 1/7), ×8, 38 cm⁻¹, 3.1 km/s, 14 ps, 7.2%; branch 3 at q = (1/3, 0, 1/7), ×8, 59 cm⁻¹, 4.7 km/s, 4.8 ps, 5.8%; branch 3 at q = (0, 0, 1/7), ×2, 50 cm⁻¹, 5.7 km/s, 8.2 ps, 4.3%; branch 2 at q = (1/3, 0, 0), ×4, 22 cm⁻¹, 2.7 km/s, 16 ps, 4.0%; branch 2 at q = (1/3, 1/3, 0), ×4, 34 cm⁻¹, 2.8 km/s, 18 ps, 3.9%; branch 1 at q = (1/3, 0, 0), ×4, 19 cm⁻¹, 2.4 km/s, 20 ps, 3.6%; branch 1 at q = (1/3, 1/3, 1/7), ×8, 39 cm⁻¹, 2.6 km/s, 10.0 ps, 3.5%. The modes nearest Γ also stand for the longer waves that the mesh misses, so their shares, and those of the lowest frequencies, depend on the mesh.", "It would be 9% higher without four-phonon scattering, the same with one isotope of each element, and the same by relaxation times, which treat every collision as resisting the flow. Tunnelling between modes gives 34% of it, or 0.72 W/(m K), which is left out of the shares of the heat above. Our own correction for the longest sound waves, which phono3py's mesh samples poorly, gives 14% of the conductivity. In grains of 100 nm, whose walls scatter every phonon, it is 1.80 W/(m K), or 85% as much. That includes 0.73 W/(m K) of tunnelling, which was calculated again with the walls' scattering added to the modes' widths. Of the heat in those grains, tunnelling aside, half is carried below 53 cm⁻¹ and nine tenths below 214, and the lowest three branches carry 66%. With tunnelling, the conductivity within such a grain is 1.64 W/(m K) along a, 1.64 along b and 2.12 along c. Tunnelling isn't calculated again for the mean values without four-phonon scattering and with one isotope of each element, but is held at 0.72 W/(m K).", "By the fitted force constants, the lowest optical mode at Γ is 66 cm⁻¹, moving the atoms mostly along c, with 81% of its kinetic energy on Ho (56% on Ho1 and 25% on Ho2) and 12% on O; and the lowest mode of the waves that double the cell, at q = (1/2, 1/2, 0), is 36 cm⁻¹, moving the atoms mostly along c, with 58% of its kinetic energy on Ho (31% on Ho2 and 26% on Ho1), 18% on Ba (11% on Ba2), 14% on O and 10% on Zn. Under 40 cm⁻¹ the fit can be off by tens of cm⁻¹, and can hide a weak instability. A mode can be low because its atoms are heavy, so these shares needn't show which atom is held most loosely.", "At 600 K its phonons are strongly damped. Heat then also shifts their frequencies, which is left out, and can change the value by a third or more. The 4f levels of Ho, which scatter phonons and hold heat in a real crystal, are left out.", "A separate calculation of its harmonic spectrum, by frozen waves, found no imaginary mode at its own wavevectors."]}, "run_times": {"this_property": ["Drawing of randomly displaced supercells: 3 s on 4 vCPUs (AMD EPYC).", "Our DFT code, r²SCAN single point, 40 runs: from 16 s (114 atoms, 3 k-points) to 58 s (190 atoms, 4 k-points) on 16 vCPUs, summing to 21 min.", "Our DFT code, r²SCAN single point, 2 runs (114 atoms, 1 k-point): 25 s each on 4 vCPUs (AMD EPYC).", "Our DFT code, r²SCAN DFPT permittivity and Born charges with their ground state (38 atoms, 24 k-points, 24-point k-mesh for the field's response in a reduced basis): 8.8 min on 16 vCPUs (AMD EPYC).", "phono3py and FourPhonon, phonon Boltzmann transport with three-phonon scattering and randomly sampled four-phonon processes, after a fit of force constants to given forces (38 atoms, 126 three-phonon q-points): 5.1 min on 16 vCPUs (Intel Xeon).", "Together these used 9.4 vCPU-hours."]}}